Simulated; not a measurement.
{"material": "amorphous ZrO₂", "defect": "interstitial H", "method": "These results are calculated by density functional theory, in the hybrid HSE06 unless a key names another functional. The film is modelled by 6 periodic cells, with no surface, which were chosen from 12 for a low energy and a wide gap. First the learned potential PET-MAD-S 1.6 quenched them from the melt at about 70 K/ps, with springs to keep hot anions from pairing. r²SCAN then aged each by keeping whichever of over 100 local disturbances lowered it, and r²SCAN+rVV10 relaxed it to zero stress. Plain r²SCAN then relaxed its atoms once more. Each site is a random hollow of a cell. The film only relaxes about the defect, and isn't melted or annealed with it, so an impurity that was there during growth may be bonded otherwise. The search can move the defect by a bond or more, and to another place at each charge. Our plane-wave PAW DFT code relaxed each charge at fixed volume and spin, first in r²SCAN (500 eV) from distorted starts and from the neighbouring charges' structures, and then in HSE06 (450 eV) from the best of those, at Γ. Spin–orbit coupling and zero-point motion are left out. Charged cells have Kumagai and Oba's correction, and vertical levels that of Gake et al., both in our own code, with the film's dielectric constants from perturbation theory in r²SCAN, at Γ in one to three of its cells.", "known_error": "In our tests, mostly on vacancies, H and main-group guests in oxides and nitrides, a site's thermodynamic level in HSE06 moved by 0.05 eV in VASP at the same structures (root mean square), by 0.2 in a cell four times as large, and by 0.2 with 60% more starts, which moved a mean of six sites by 0.1. Most hardly moved, and a few by 1 eV or more. Those starts moved HSE06's vertical levels by 0.4 eV, and formation energies in both HSE06 and r²SCAN by 0.2, apart from two sites in Si₃N₄. Where we compared them, HSE06's gaps of such cells lay from about 1.5 eV under measured ones (SiO₂ and AlN) to about 1 over (Nb₂O₅), so whether a level near an edge is in a real film's gap isn't settled.", "check_against_measurements": "In HSE06, eleven vertical levels in amorphous oxides were 0.9 eV from measured absorption, photoemission and detrapping energies (root mean square), which misses our bar of 0.6, though an absorption also has the attraction that these leave out. The error in a change was 1.2 eV, against 2.1 for predicting none. HSE06's thermodynamic levels in two silicate glasses failed against redox potentials in melts: under 80% of pairs were in order, and changes were worse than predicting none. A melt compensates each charge and these cells don't, and the errors follow the defect's charge, by about 1 eV for each unit.", "definitions": "A level is the Fermi level at which two relaxed charges are equal in energy, whatever barrier lies between them. A vertical level keeps the atoms of its first charge, and has no attraction between electron and hole. Each method's edges are its own highest filled and lowest empty levels of the same cell with nothing added. They can be tail states, and they and the film's own traps can lie on the miscoordinated atoms that a fast quench leaves. U is the level at which a charge gains an electron less that at which it loses one. It is given only at sites where every carrier is on or beside the defect, so its mean needn't be the difference of the mean levels. A carrier counts as spread if under about half of it lies in a sphere of 15 atoms' volume. So small a cell can't hold a shallow, hydrogen-like state. A state with no unpaired electron is spin-restricted. Each method has its own state of each charge, which is the lowest that it found, except that one with a spread carrier has to be 0.7 eV lower to count, and one with a carrier trapped elsewhere 0.5 eV. Charges that weren't tried can be lower, as the film itself can trap further carriers. A bond is any contact within 0.45 Å of the covalent radii's sum that no third atom bridges at over 80°. Formation energies have the Fermi level at the method's own valence edge, and exchange atoms with H₂ molecules. They leave out what the glass itself gained, where undoing the defect shows a gain. An atom's spin or share is that in its Voronoi cell.", "charges_tried": ["+1", "0", "−1"], "site": "12 of 12", "place_angstrom": [8.13, 5.55, 7.38], "the_host_cells_atoms_by_number_of_bonds_in_r2scan": {"O": {"2": 3, "3": 46, "4": 23}, "Zr": {"5": 1, "6": 15, "7": 19, "8": 1}}, "structure_before_relaxing_made_from_the_r2scan_host": {"lattice_angstrom": [[10.994, 0.081, 0.074], [0.081, 10.905, 0.126], [0.074, 0.126, 11.398]], "positions_angstrom": {"O1": [4.86, 6.27, 2.72], "O2": [1.33, 9.78, 9.16], "O3": [1.56, 4.63, 2.19], "O4": [8.63, 9.08, 5.44], "O5": [1.15, 8.59, 0.86], "O6": [3.17, 3.55, 7.18], "O7": [1.29, 1.63, 1.76], "O8": [3.25, 0.79, 4.55], "O9": [8.78, 1.88, 11.35], "O10": [1.94, 6.89, 8.3], "O11": [4.23, 0.2, 7.14], "O12": [4.74, 4.0, 4.58], "O13": [1.36, 8.25, 5.72], "O14": [10.68, 7.02, 3.38], "O15": [9.12, 9.49, 0.29], "O16": [6.85, 5.17, 5.95], "O17": [9.93, 2.84, 2.06], "O18": [4.96, 5.86, 8.53], "O19": [7.55, 9.6, 9.31], "O20": [2.74, 5.62, 5.71], "O21": [7.05, 10.8, 6.62], "O22": [7.15, 7.21, 10.56], "O23": [6.08, 8.7, 4.34], "O24": [2.41, 1.27, 8.63], "O25": [8.53, 10.79, 3.04], "O26": [8.61, 3.41, 7.22], "O27": [5.68, 0.13, 3.44], "O28": [7.58, 5.42, 1.07], "O29": [0.25, 1.06, 4.26], "O30": [7.29, 3.99, 10.38], "O31": [9.87, 10.48, 9.27], "O32": [3.7, 9.11, 5.3], "O33": [3.99, 8.4, 8.26], "O34": [10.1, 6.32, 1.08], "O35": [4.88, 6.81, 5.82], "O36": [9.74, 4.17, 11.08], "O37": [2.22, 6.03, 0.09], "O38": [5.79, 3.35, 7.77], "O39": [5.4, 1.76, 5.48], "O40": [8.26, 4.4, 3.23], "O41": [3.13, 10.69, 11.05], "O42": [10.56, 3.95, 4.82], "O43": [4.65, 7.76, 10.76], "O44": [3.84, 3.52, 2.21], "O45": [0.65, 4.57, 8.17], "O46": [1.56, 3.14, 10.99], "O47": [7.77, 1.54, 8.84], "O48": [0.28, 0.12, 0.01], "O49": [0.97, 2.34, 6.91], "O50": [8.19, 2.13, 5.07], "O51": [9.76, 0.25, 6.69], "O52": [10.43, 7.45, 10.1], "O53": [6.68, 10.76, 0.66], "O54": [9.17, 5.47, 8.89], "O55": [4.88, 5.27, 11.4], "O56": [10.93, 6.08, 6.26], "O57": [7.51, 7.74, 2.2], "O58": [3.2, 4.48, 9.71], "O59": [2.13, 3.36, 4.54], "O60": [9.99, 8.19, 7.39], "O61": [2.49, 6.91, 3.2], "O62": [8.65, 6.5, 4.8], "O63": [4.62, 2.54, 10.69], "O64": [10.85, 9.64, 4.29], "O65": [10.77, 2.22, 9.39], "O66": [2.59, 9.57, 2.97], "O67": [6.43, 2.47, 2.07], "O68": [5.2, 10.3, 9.78], "O69": [3.85, 0.82, 1.68], "O70": [1.78, 10.8, 6.7], "O71": [5.13, 8.7, 1.71], "O72": [6.96, 8.06, 7.41], "Zr73": [1.81, 3.17, 8.94], "Zr74": [4.86, 4.76, 6.45], "Zr75": [8.81, 6.31, 2.68], "Zr76": [0.59, 2.77, 3.28], "Zr77": [10.78, 2.15, 0.3], "Zr78": [8.27, 11.0, 10.63], "Zr79": [2.06, 10.68, 1.35], "Zr80": [8.59, 9.63, 7.56], "Zr81": [4.85, 0.69, 11.36], "Zr82": [5.99, 8.37, 9.26], "Zr83": [1.09, 4.3, 6.12], "Zr84": [8.92, 3.3, 9.26], "Zr85": [1.01, 6.73, 1.73], "Zr86": [5.31, 10.55, 5.5], "Zr87": [2.97, 1.64, 6.38], "Zr88": [1.74, 10.13, 4.79], "Zr89": [10.83, 6.56, 8.28], "Zr90": [9.38, 0.24, 4.6], "Zr91": [4.16, 8.17, 3.35], "Zr92": [8.58, 4.17, 5.24], "Zr93": [4.9, 2.08, 3.3], "Zr94": [6.91, 7.29, 5.61], "Zr95": [7.09, 1.93, 6.89], "Zr96": [8.93, 6.11, 10.81], "Zr97": [6.99, 9.75, 2.47], "Zr98": [0.28, 0.51, 7.99], "Zr99": [10.95, 9.33, 10.79], "Zr100": [10.35, 7.87, 5.25], "Zr101": [8.01, 3.36, 1.32], "Zr102": [3.33, 10.3, 8.94], "Zr103": [2.94, 4.11, 0.49], "Zr104": [3.01, 7.53, 6.56], "Zr105": [3.26, 4.99, 3.58], "Zr106": [5.44, 4.09, 9.67], "Zr107": [3.37, 6.56, 9.74], "Zr108": [5.81, 6.78, 0.9], "H109": [8.13, 5.55, 7.38]}}, "gap_in_hse06_ev": 5.24, "gap_in_r2scan_ev": 4.07, "levels": [{"charges": "+1/0", "above_valence_edge_in_hse06_ev": 4.4, "below_conduction_edge_in_hse06_ev": 0.84, "above_valence_edge_in_r2scan_ev": 3.55, "notes_on_hse06": ["Here a carrier lies mainly on the film's atoms beyond the defect's first neighbours at charge 0, in a trap that the film has anyway or that the defect made."]}, {"charges": "0/−1", "above_valence_edge_in_hse06_ev": 3.1, "below_conduction_edge_in_hse06_ev": 2.14, "above_valence_edge_in_r2scan_ev": 2.16, "notes_on_hse06": ["Here a carrier lies mainly on the film's atoms beyond the defect's first neighbours at charge 0, in a trap that the film has anyway or that the defect made."]}, {"charges": "+1/−1", "above_valence_edge_in_hse06_ev": 3.75, "below_conduction_edge_in_hse06_ev": 1.49, "above_valence_edge_in_r2scan_ev": 2.85}], "vertical_levels": [{"from_charge": "−1", "to_charge": "0", "above_valence_edge_in_hse06_ev": -0.03, "below_conduction_edge_in_hse06_ev": 5.27, "notes_on_hse06": ["Here it lies within the valence band."]}], "states_in_hse06": [{"charge": "+1", "unpaired_electrons": 0, "carriers": "on or beside the defect", "lowest_of_the_charges_tried_at_fermi_levels": "below 3.75 eV", "formation_energy_in_hse06_ev": -3.19, "formation_energy_in_r2scan_ev": -2.39, "correction_included_in_hse06_ev": 0.11, "bonds_of_the_added_H": "O at 0.96 Å", "unpaired_electrons_tried_in_either_method": [0], "starts": {"HSE06": 1, "r²SCAN": 23}, "largest_force_ev_per_angstrom": 0.034, "relaxed_positions_of_atoms_that_moved_over_0.15_angstrom": {"O36": [9.75, 4.24, 10.93], "O54": [9.05, 5.58, 8.75], "Zr89": [11.0, 6.65, 8.27], "H109": [8.3, 5.86, 8.21]}}, {"charge": "0", "unpaired_electrons": 1, "carriers": "some trapped elsewhere in the film", "formation_energy_in_hse06_ev": 1.21, "formation_energy_in_r2scan_ev": 1.16, "bonds_of_the_added_H": "O at 0.97 Å", "atoms_with_most_spin": [{"atom": "Zr74", "spin": 0.36, "from_the_added_atom_angstrom": 2.7, "bonds": "O at 2.10, O at 2.14, O at 2.15, O at 2.22, O at 2.29, O at 2.36, O at 2.38 Å"}, {"atom": "Zr104", "spin": 0.25, "from_the_added_atom_angstrom": 4.9, "bonds": "O at 2.03, O at 2.13, O at 2.15, O at 2.15, O at 2.16, O at 2.18 Å"}], "other_minima": [{"uncorrected_energy_over_this_in_hse06_ev": 0.82, "unpaired_electrons": 1, "carriers": "on or beside the defect"}, {"uncorrected_energy_over_this_in_hse06_ev": 1.3, "unpaired_electrons": 1, "carriers": "on or beside the defect"}], "unpaired_electrons_tried_in_either_method": [1], "starts": {"HSE06": 3, "r²SCAN": 27}, "largest_force_ev_per_angstrom": 0.042, "relaxed_positions_of_atoms_that_moved_over_0.15_angstrom": {"O16": [6.94, 5.27, 6.27], "O18": [5.14, 5.87, 8.67], "Zr74": [4.7, 4.85, 6.56], "Zr94": [6.93, 7.44, 5.58], "H109": [7.3, 5.17, 7.16]}}, {"charge": "−1", "unpaired_electrons": 0, "lowest_of_the_charges_tried_at_fermi_levels": "above 3.75 eV", "formation_energy_in_hse06_ev": 4.3, "formation_energy_in_r2scan_ev": 3.32, "correction_included_in_hse06_ev": 0.03, "bonds_of_the_added_H": "Zr at 2.06, Zr at 2.09 Å", "unpaired_electrons_tried_in_either_method": [0], "starts": {"HSE06": 1, "r²SCAN": 16}, "largest_force_ev_per_angstrom": 0.029, "relaxed_positions_of_atoms_that_moved_over_0.15_angstrom": {"O2": [1.41, 9.87, 9.26], "O4": [8.51, 8.72, 5.67], "O8": [3.09, 0.89, 4.54], "O9": [8.79, 1.77, 11.2], "O11": [4.3, 0.04, 7.17], "O18": [5.07, 5.98, 8.61], "O19": [7.52, 9.39, 9.19], "O21": [7.42, 10.98, 6.37], "O22": [7.21, 7.02, 10.48], "O23": [6.1, 8.56, 4.27], "O25": [8.5, 10.62, 3.27], "O27": [5.65, 0.05, 3.57], "O39": [5.34, 1.66, 5.59], "O41": [3.27, 10.7, 11.19], "O43": [4.82, 7.88, 10.65], "O54": [9.32, 5.37, 8.96], "O59": [2.08, 3.47, 4.43], "O60": [10.15, 8.25, 7.47], "O63": [4.5, 2.74, 10.86], "O64": [10.75, 9.69, 4.56], "O68": [5.35, 10.9, 9.85], "O72": [6.23, 8.8, 6.99], "Zr78": [8.08, 10.91, 10.53], "Zr81": [4.91, 0.88, 11.5], "Zr82": [6.1, 7.95, 8.94], "Zr86": [5.51, 10.34, 5.68], "Zr87": [3.1, 1.54, 6.42], "Zr90": [9.37, 0.46, 4.68], "Zr102": [3.54, 10.36, 9.12], "H109": [7.45, 6.98, 7.73]}}]}